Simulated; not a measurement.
{"formula": "Li7TaO6", "space_group": "R3", "property": "Seebeck coefficient against doping and temperature", "of": {"carriers": "holes"}, "method": {"name": "Boltzmann equation at a constant relaxation time, on r²SCAN's bands with spin–orbit coupling", "program": "The DFT code and BoltzTraP2 26.3.1"}, "notes": ["BoltzTraP2 interpolated the bands from 242 k-points that symmetry leaves distinct, and misses further points near the edges by about 2 meV.", "Each mass is that of one parabolic band with as many holes and the same conductivity or Seebeck coefficient.", "The values without an axis are for grains of all orientations side by side.", "While one sign of carrier conducts, the coefficient depends on how the relaxation time changes with energy, and not on its length. The second set of values has scattering in proportion to the density of states, which in doped crystals missed measurements by more, nearly always falling short, and sometimes had the wrong sign.", "Doping only moves the Fermi level in the static crystal's bands, which is crude at 10²¹ per cm³. Phonon drag and polarons are left out, and whether the crystal can be so doped or so heated isn't calculated.", "The remaining notes are on the crystal's structure and ground state.", "In a wide-gap oxide of Ti, V, Nb, Ta, Mo or W, the gap in r²SCAN is typically 0 to 15% below the measured edge of absorption, by our tests."], "caution": "Some of these results are doubtful; see the notes after them.", "values": {"net_doping_per_cm3": [1e+18, 1e+19, 1e+20, 1e+21], "seebeck_coefficient_microvolt_per_K": {"300 K": [607, 410, 222, 99], "600 K": [763, 565, 370, 198], "900 K": [848, 650, 453, 263]}, "seebeck_coefficient_with_scattering_by_density_of_states_microvolt_per_K": {"300 K": [527, 330, 142, -13], "600 K": [656, 458, 262, 78], "900 K": [738, 540, 342, 151]}, "seebeck_coefficient_by_axis_microvolt_per_K": {"a": {"300 K": [644, 447, 265, 148], "600 K": [808, 610, 414, 233], "900 K": [876, 678, 480, 287]}, "c": {"300 K": [595, 397, 207, 70], "600 K": [738, 540, 345, 172], "900 K": [827, 629, 432, 244]}}, "conductivity_over_relaxation_time_1e18_per_ohm_m_s": {"300 K": [0.014, 0.13, 1.2, 6.9], "600 K": [0.0057, 0.057, 0.55, 4.4], "900 K": [0.0033, 0.033, 0.32, 2.9]}, "conductivity_over_relaxation_time_by_axis_1e18_per_ohm_m_s": {"a": {"300 K": [0.005, 0.05, 0.48, 3.9], "600 K": [0.0031, 0.031, 0.3, 2.7], "900 K": [0.0021, 0.021, 0.21, 2.0]}, "c": {"300 K": [0.031, 0.3, 2.7, 13], "600 K": [0.011, 0.11, 1.0, 7.7], "900 K": [0.0056, 0.056, 0.55, 4.9]}}, "fermi_level_below_the_valence_band_top_eV": {"300 K": [-0.12, -0.06, 0.0, 0.09], "600 K": [-0.34, -0.22, -0.1, 0.03], "900 K": [-0.59, -0.41, -0.23, -0.05]}, "conductivity_mass_in_electron_masses": {"300 K": [2.1, 2.1, 2.3, 4.1], "600 K": [5.0, 5.0, 5.1, 6.4], "900 K": [8.6, 8.6, 8.7, 9.6]}, "seebeck_mass_in_electron_masses": {"300 K": [2.4, 2.4, 2.5, 3.5], "600 K": [4.0, 4.0, 4.1, 4.7], "900 K": [5.2, 5.2, 5.2, 5.4]}, "highest_power_factor_over_relaxation_time_1e10_W_per_m_K2_s": {"300 K": 6.8, "600 K": 17, "900 K": 20}, "doping_at_that_power_factor_per_cm3": {"300 K": 3e+20, "600 K": 1e+21, "900 K": 1e+21}, "seebeck_coefficient_at_that_power_factor_microvolt_per_K": {"300 K": 154, "600 K": 198, "900 K": 263}, "gap_of_these_bands_eV": 4.96}, "structure": {"cell": {"a": 5.516, "c": 14.574}, "sites": [["Li", "3a", 0, 0, 0], ["Li", "9b", 0.0059, 0.3893, 0.4619], ["Li", "9b", 0.0163, 0.7291, 0.564], ["Ta", "3a", 0, 0, 0.3475], ["O", "9b", 0.0487, 0.6766, 0.0949], ["O", "9b", 0.0555, 0.3539, 0.932]], "relaxed_in": "r²SCAN", "starting_structure": "a calculated one from the Materials Project"}, "ground_state": {"method": "r²SCAN", "program": "dft", "energy_above_hull_meV_per_atom": 35, "magnetic_order": "none"}, "notes_on_the_results": {"notes": ["The bands have a gap of 4.96 eV, against a gap of 5.01 eV without spin–orbit coupling.", "Within 0.3 eV of their top, the valence bands have maxima at Γ (one valley), at a point near k = (0.21, −0.12, 0.26) (6 valleys, 0.17 eV lower), at a point near k = (0, 0, 1) (2 valleys, with one spin, 0.22 eV lower) and at a point near k = (0, 0, 1) (2 valleys, with one spin, 0.24 eV lower). Here k is in the reciprocal axes of the conventional cell. Valleys with a barrier of under 15 meV between them count as one. Where the coupling parts the spins, a valley that is named for a point may lie beside it.", "The highest power factor is sought among the dopings of 10¹⁷ to 10²¹ per cm³ that give the coefficient the carriers' own sign, and leave the Fermi level within 0.5 eV of the gap. At 600 and 900 K it is still rising at one of those limits."], "on_the_method": {"known_error": "In our only tests with gaps over 1 eV in r²SCAN, on three oxides and TiCoSb, whose gaps reach 2.2 eV, it fell short of all 14 measured coefficients, typically by a third."}}, "run_times": {"this_property": ["r²SCAN+SOC single point with band energies, 3 runs (14 atoms, 4×4×4 k-mesh): from 6 s (bands at 15 k-points) to 28 s (bands at 207 k-points) on 16 vCPUs (AMD EPYC), summing to 49 s.", "BoltzTraP2, band interpolation and Boltzmann transport (14 atoms, 22 bands, 242 irreducible k-points): 20 s on 4 vCPUs (AMD EPYC).", "BoltzTraP2, band interpolation and search for valleys (14 atoms, 22 bands, 242 irreducible k-points): 7 s on 4 vCPUs (AMD EPYC).", "Together these used 15 vCPU-minutes."]}}